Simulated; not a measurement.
{"formula": "La4Zn2Ga", "space_group": "R-3m", "property": "Bader charges", "method": {"name": "r²SCAN, with Bader's analysis of the density", "program": "our DFT code", "known_error": "In our tests on over 100 crystals, our DFT code's and VASP's mean charges of an element differed by 0.01 e in the median, and by about 0.3 e at most, in perchlorates, where our DFT code's match a calculation with all the electrons."}, "notes": ["Sites are numbered by element in the order of the structure's list, and are given only where an element's atoms differ by 0.05 e or more.", "A Bader charge is not an oxidation state: in a salt it's usually smaller, and in an alloy it also counts how the atoms share the space.", "Our own script averages the atoms' charges, and gives any maximum of the density on a bond between two like atoms of a non-metal or metalloid to those atoms.", "Electrons between the atoms, as in an electride, count as an atom's unless the density has a maximum there."], "values": {"mean_charges_e": {"La": 0.99, "Zn": -1.37, "Ga": -1.21}, "charges_of_unlike_sites_e": {"La1": 0.87, "La2": 1.1}, "mean_basin_volumes_Å3": {"La": 28.6, "Zn": 30.0, "Ga": 28.4}}, "structure": {"cell": {"a": 5.253, "c": 25.424}, "sites": [["La", "6c", 0, 0, 0.1281], ["La", "6c", 0, 0, 0.3801], ["Zn", "6c", 0, 0, 0.2525], ["Ga", "3a", 0, 0, 0]], "relaxed_in": "r²SCAN", "starting_structure": "a calculated one from the Alexandria database"}, "ground_state": {"method": "r²SCAN", "program": "our DFT code", "energy_above_hull_meV_per_atom": 97, "magnetic_order": "none"}, "run_times": {"this_property": ["Our DFT code, r²SCAN single point with Bader charges (7 atoms, 500 k-points): 27 s on 4 vCPUs (Intel Xeon)."]}}